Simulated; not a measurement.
{"formula": "InAlN2", "space_group": "I-42d", "property": "point defect", "of": {"defect": "Mg on In's site"}, "method": {"name": "HSE06 supercell at one k-point, with the atoms held where r²SCAN left them after a search in PBEsol, and corrected for its size", "program": "VASP 6.6.1, with our DFT code for the band gap and the permittivities, and pydefect 0.10.1 for the correction", "known_error": "Only two deep acceptors' levels were checked, which were 0.06 and 0.13 eV deeper than measured; it binds localised holes less deeply than our study in r²SCAN, by up to 2 eV in the widest gaps."}, "notes": ["Charges from +1 to −1 were calculated, in a supercell of 80 atoms whose images lie 10.3 Å apart. There, at one mean-value k-point, away from Γ, VASP relaxed seven defect structures with PBEsol, and then, with r²SCAN, the best at each charge that the defect held. A relaxation stops, often at its first step in the second functional, once it is predicted to gain under 4 meV more in the first or 8 meV in the second, and that gain is counted. One that runs out of steps may have up to 50 meV left. The size correction (after Kumagai and Oba) uses a static permittivity of 10.1 to 10.4 by axis.", "Only the nearest neighbours are listed, so longer bonds may be left out.", "The remaining notes are on the crystal's structure and ground state.", "The gap in r²SCAN is typically 20 to 30% too narrow, by our tests."], "caution": "Some of these results are doubtful; see the notes after them.", "structure": {"cell": {"a": 4.707, "c": 9.184}, "sites": [["In", "4a", 0, 0, 0], ["Al", "4b", 0, 0, 0.5], ["N", "8d", 0.2985, 0.25, 0.125]], "relaxed_in": "r²SCAN", "starting_structure": "a calculated one from the Alexandria database"}, "values": {"host_band_gap_eV": 2.54, "stable_charges": [0, -1], "further_charges_may_be_stable": true, "transition_levels": [{"charges": "0/-1", "above_valence_band_eV": 0.44, "below_conduction_band_eV": 2.09}]}, "ground_state": {"method": "r²SCAN", "program": "our DFT code", "energy_above_hull_meV_per_atom": 35, "magnetic_order": "none"}, "notes_on_the_results": {"notes": ["VASP then ran HSE06 on two of the defect's structures and on the perfect cell, with the atoms held. Those are the states that were stable in r²SCAN or might become so, and the hybrid hasn't tested any other charge. The valence-band top is the perfect cell's highest level, moved by r²SCAN's step from its k-point to the true top, and the gap of 2.5 eV is HSE06's by our DFT code.", "As the Fermi level rises through the gap, the defect's charge goes from 0 to −1. (0/−1) lies 0.44 eV above the valence-band top and 2.09 eV below the conduction-band bottom. No positive state was found to be stable in the gap (but no starting structure put a second hole into the first one's distortion).", "Counting from the valence-band top, the study from r²SCAN's energies, in the same gap, has (0/−1) at 0.59 eV. That study's energy at a charge of 0 isn't plain r²SCAN's, whose self-interaction tends to spread a carrier. The trapped hole's energy is taken from its orbital, as calculated in the same structure without that carrier.", "At a charge of −1, it has 4 N at 2.11 Å, where In had 4 N at 2.16 Å. At a charge of 0, with one unpaired electron and 63% of the atoms' spin on one N, it has 4 N at 2.06 to 2.34 Å, where In had 4 N at 2.16 Å.", "With self-interaction taken out, the study in r²SCAN traps a hole 0.59 eV from the valence-band top, at a charge of 0. Methods can differ by half an eV or more on such a carrier, even on one structure.", "HSE06 often makes so wide a gap too narrow, by a few tenths of an eV or, in the widest, by over 2 eV, so levels may lie further from one edge or both than is given, and one just inside the true gap may be missed.", "The remaining notes are on the crystal's structure and ground state.", "Another structure of this formula, one from the Materials Project in space group Pna2_1, lies 22 meV per atom below the crystal."]}, "run_times": {"this_property": ["Our DFT code, r²SCAN single point (8 atoms, 5×5×5 k-mesh): 5 s on 4 vCPUs (AMD EPYC).", "Our DFT code, HSE06 single point (8 atoms, 5×5×5 k-mesh): 16 s on 16 vCPUs (AMD EPYC).", "Our DFT code, r²SCAN single point with band energies (8 atoms, 6×6×6 k-mesh, bands at 4 k-points): 7 s on 4 vCPUs (AMD EPYC).", "Our DFT code, r²SCAN DFPT Γ-point phonons, permittivity and Born charges with their ground state (8 atoms, 128 k-points, further k-points of its own for the field's response): 21 s on 16 vCPUs (AMD EPYC).", "pydefect, finite-size charge corrections, 10 runs: 2 to 3 s each on 4 vCPUs (AMD EPYC), summing to 21 s.", "Its runs, timed or not, include those on the perfect crystal, and the semilocal search for the defect's structures."]}}